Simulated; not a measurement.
{"formula": "InGa5Al", "space_group": "P4/mmm", "property": "electric field gradients and quadrupole couplings", "method": {"name": "r²SCAN", "program": "dft", "known_error": "In our tests on 74 crystals, 83 quadrupole couplings of various elements lay typically 10% from the measured ones, and within 25% four times in five, though small ones can be far off."}, "notes": ["The gradients are for atoms at rest. Vzz is the tensor's principal value of largest size. A coupling is the size of eQVzz/h, for the isotope's tabulated quadrupole moment Q (Stone, IAEA, INDC(NDS)-0833, 2021). A site's number counts its element's sites in the structure's order.", "Spin–orbit coupling is left out, which can move the gradients at and beside In. In our tests it moved some heavy elements' by next to nothing, and Bi's in Bi₂Se₃ by over half."], "caution": "Some of these results are doubtful; see the notes after them.", "structure": {"cell": {"a": 4.046, "c": 8.357}, "sites": [["In", "1a", 0, 0, 0], ["Ga", "1b", 0, 0, 0.5], ["Ga", "4i", 0, 0.5, 0.2577], ["Al", "1d", 0.5, 0.5, 0.5]], "relaxed_in": "r²SCAN", "starting_structure": "a calculated one from the Alexandria database"}, "values": {"sites": {"In": {"Vzz_1e21_V_per_m2": -6.57, "asymmetry": 0.0, "isotope": "115In", "quadrupole_coupling_size_MHz": 123, "highest_NQR_line_MHz": 20.4}, "Ga1": {"Vzz_1e21_V_per_m2": 1.18, "asymmetry": 0.0, "isotope": "69Ga", "quadrupole_coupling_size_MHz": 4.87, "highest_NQR_line_MHz": 2.43}, "Ga2": {"Vzz_1e21_V_per_m2": null}, "Al": {"Vzz_1e21_V_per_m2": -0.14, "asymmetry": 0.0, "Vzz_axis": "along c", "isotope": "27Al", "quadrupole_coupling_size_MHz": 0.508, "highest_NQR_line_MHz": 0.152}}}, "ground_state": {"method": "r²SCAN", "program": "dft", "energy_above_hull_meV_per_atom": 104, "magnetic_order": "none"}, "notes_on_the_results": {"notes": ["In 10²¹ V/m², Vzz comes out as −0.44 (asymmetry 0.93) at Ga2. That isn't given as a value, since it changes much with the k-points.", "By Löwdin's projections, Al's p orbital along the axis of Vzz holds 0.62 electrons, and the two across it 0.60 each on average. These counts move charge from anions to cations, so they compare only between sites with like neighbours, and to about 0.03 electron. In our tests an imbalance of under 0.2 electron followed the gradient poorly.", "At In and Ga1, a coarser mesh of k-points may change the gradient by up to a quarter, or by 0.04 × 10²¹ V/m² where it is small.", "Where the asymmetry is near 1, Vzz's sign and axis say little."]}, "run_times": {"this_property": ["r²SCAN single point with electric field gradients (7 atoms, 2,744 k-points): 16 s on 16 vCPUs (Intel Xeon).", "r²SCAN single point with electric field gradients (7 atoms, 1,352 k-points): 22 s on 4 vCPUs (Intel Xeon).", "r²SCAN single point (7 atoms, 576 k-points): 18 s on 4 vCPUs (Intel Xeon).", "Together these used 6.9 vCPU-minutes."]}}